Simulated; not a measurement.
{"series": "The ions of RhH(CO)ₙ, in the gas", "what_changes": "the number of CO ligands, n", "about": "These values are gathered from the members' own records, and the series may have further members that aren't given here. A pair of members is compared in the methods that have both. The methods disagree on it if two put it in opposite orders, each by more than any stated margin, and it's otherwise too close to tell if one is within that margin. Signs are counted likewise. A percentage is null where the mean size is within the margin. Agreement between methods doesn't show that they're right.", "quantities": [{"quantity": "the vertical ionisation energy, in eV", "methods_and_checks": ["Single points in PySCF, in a triple-zeta basis with diffuse functions (quadruple zeta for CCSD(T)), on ωB97X-D3(BJ) structures, with a shared spin–orbit shift and, unless the value is vertical, zero-point energy. A member may never have been made. The check that follows covers only the members that are marked as within it. On 24 measured vertical ionisation energies of transition metals' compounds (d⁰ and d¹⁰ halides and oxides, metallocenes and two carbonyls), ωB97M-V is off by a mean of 0.22 eV (2.3%), which passes the limit of 5% that was set beforehand, as do its trends."], "members": [{"member": "RhH", "note": "In the reference determinant of B2GP-PLYP-D3(BJ), RhH⁺ at the neutral's structure is a mixture of spins (⟨S²⟩ is 0.98, against 0.75 for a pure doublet), which makes B2GP-PLYP-D3(BJ) less sure.", "ωB97M-V": 8.29, "PBE0-D3(BJ)": 8.56, "r²SCAN-D4": 8.7, "B2GP-PLYP-D3(BJ)": 8.55, "CCSD(T)": 8.4}, {"member": "RhH(CO)", "ωB97M-V": 8.14, "PBE0-D3(BJ)": 8.2, "r²SCAN-D4": 8.27, "B2GP-PLYP-D3(BJ)": 8.39, "CCSD(T)": 8.31}, {"member": "RhH(CO)2", "ωB97M-V": 8.15, "PBE0-D3(BJ)": 8.26, "r²SCAN-D4": 8.38, "B2GP-PLYP-D3(BJ)": 8.43, "CCSD(T)": 8.3}, {"member": "RhH(CO)3", "ωB97M-V": 8.47, "PBE0-D3(BJ)": 8.56, "r²SCAN-D4": 8.69, "B2GP-PLYP-D3(BJ)": 8.78, "CCSD(T)": 8.6}, {"member": "RhH(CO)4", "ωB97M-V": 8.87, "PBE0-D3(BJ)": 8.99, "r²SCAN-D4": 9.09, "B2GP-PLYP-D3(BJ)": 9.23}], "agreement": {"margin": 0.05, "all methods": {"on_each_member's_sign": {"agree": 5, "disagree": 0}, "on_each_pair's_order": {"agree": 8, "disagree": 0, "too_close_to_tell": 2}}, "PBE0-D3(BJ) against ωB97M-V": {"on_each_member's_sign": {"agree": 5, "disagree": 0}, "on_each_pair's_order": {"agree": 8, "disagree": 0, "too_close_to_tell": 2}, "mean_difference": 0.13, "mean_absolute_difference_as_percent_of_the_mean_size": 1.6, "mean_absolute_difference_in_changes_between_members_as_percent_of_their_mean_size": 25.3}, "r²SCAN-D4 against ωB97M-V": {"on_each_member's_sign": {"agree": 5, "disagree": 0}, "on_each_pair's_order": {"agree": 8, "disagree": 0, "too_close_to_tell": 2}, "mean_difference": 0.242, "mean_absolute_difference_as_percent_of_the_mean_size": 2.9, "mean_absolute_difference_in_changes_between_members_as_percent_of_their_mean_size": 32.0}, "B2GP-PLYP-D3(BJ) against ωB97M-V": {"on_each_member's_sign": {"agree": 5, "disagree": 0}, "on_each_pair's_order": {"agree": 9, "disagree": 0, "too_close_to_tell": 1}, "mean_difference": 0.292, "mean_absolute_difference_as_percent_of_the_mean_size": 3.5, "mean_absolute_difference_in_changes_between_members_as_percent_of_their_mean_size": 15.2}, "CCSD(T) against ωB97M-V": {"on_each_member's_sign": {"agree": 4, "disagree": 0}, "on_each_pair's_order": {"agree": 5, "disagree": 0, "too_close_to_tell": 1}, "mean_difference": 0.14, "mean_absolute_difference_as_percent_of_the_mean_size": 1.7, "mean_absolute_difference_in_changes_between_members_as_percent_of_their_mean_size": 17.7}}}, {"quantity": "the adiabatic ionisation energy, in eV", "methods_and_checks": ["Single points in PySCF, in a triple-zeta basis with diffuse functions (quadruple zeta for CCSD(T)), on ωB97X-D3(BJ) structures, with a shared spin–orbit shift and, unless the value is vertical, zero-point energy. A member may never have been made. Each ion has the lowest form that any start reached. Other isomers weren't searched for, and may lie lower. The check that follows covers only the members that are marked as within it. On 23 measured adiabatic ionisation energies of transition metals' compounds (small oxides, carbonyls, Cp compounds and three monofluorides), ωB97M-V is off by a mean of 0.22 eV (2.9%), which passes the limit of 5% that was set beforehand, as do its trends."], "members": [{"member": "RhH", "ωB97M-V": 8.26, "PBE0-D3(BJ)": 8.54, "r²SCAN-D4": 8.69, "B2GP-PLYP-D3(BJ)": 8.47, "CCSD(T)": 8.39}, {"member": "RhH(CO)", "ωB97M-V": 7.98, "PBE0-D3(BJ)": 8.13, "r²SCAN-D4": 8.27, "B2GP-PLYP-D3(BJ)": 8.34, "CCSD(T)": 8.24}, {"member": "RhH(CO)2", "ωB97M-V": 7.87, "PBE0-D3(BJ)": 8.07, "r²SCAN-D4": 8.26, "B2GP-PLYP-D3(BJ)": 8.25, "CCSD(T)": 8.09}, {"member": "RhH(CO)3", "ωB97M-V": 8.19, "PBE0-D3(BJ)": 8.42, "r²SCAN-D4": 8.63, "B2GP-PLYP-D3(BJ)": 8.63, "CCSD(T)": 8.42}, {"member": "RhH(CO)4", "ωB97M-V": 7.91, "PBE0-D3(BJ)": 8.12, "r²SCAN-D4": 8.32, "B2GP-PLYP-D3(BJ)": 8.39}], "agreement": {"margin": 0.05, "all methods": {"on_each_member's_sign": {"agree": 5, "disagree": 0}, "on_each_pair's_order": {"agree": 6, "disagree": 1, "too_close_to_tell": 3}}, "PBE0-D3(BJ) against ωB97M-V": {"on_each_member's_sign": {"agree": 5, "disagree": 0}, "on_each_pair's_order": {"agree": 8, "disagree": 0, "too_close_to_tell": 2}, "mean_difference": 0.214, "mean_absolute_difference_as_percent_of_the_mean_size": 2.7, "mean_absolute_difference_in_changes_between_members_as_percent_of_their_mean_size": 27.4}, "r²SCAN-D4 against ωB97M-V": {"on_each_member's_sign": {"agree": 5, "disagree": 0}, "on_each_pair's_order": {"agree": 7, "disagree": 0, "too_close_to_tell": 3}, "mean_difference": 0.392, "mean_absolute_difference_as_percent_of_the_mean_size": 4.9, "mean_absolute_difference_in_changes_between_members_as_percent_of_their_mean_size": 32.1}, "B2GP-PLYP-D3(BJ) against ωB97M-V": {"on_each_member's_sign": {"agree": 5, "disagree": 0}, "on_each_pair's_order": {"agree": 7, "disagree": 1, "too_close_to_tell": 2}, "mean_difference": 0.374, "mean_absolute_difference_as_percent_of_the_mean_size": 4.7, "mean_absolute_difference_in_changes_between_members_as_percent_of_their_mean_size": 58.5}, "CCSD(T) against ωB97M-V": {"on_each_member's_sign": {"agree": 4, "disagree": 0}, "on_each_pair's_order": {"agree": 5, "disagree": 0, "too_close_to_tell": 1}, "mean_difference": 0.21, "mean_absolute_difference_as_percent_of_the_mean_size": 2.6, "mean_absolute_difference_in_changes_between_members_as_percent_of_their_mean_size": 29.0}}}, {"quantity": "the adiabatic electron affinity, in eV", "methods_and_checks": ["Single points in PySCF, in a triple-zeta basis with diffuse functions (quadruple zeta for CCSD(T)), on ωB97X-D3(BJ) structures, with a shared spin–orbit shift and, unless the value is vertical, zero-point energy. A member may never have been made. Each ion has the lowest form that any start reached. Other isomers weren't searched for, and may lie lower. The check that follows covers only the members that are marked as within it. On 36 measured adiabatic electron affinities of transition metals' compounds (mostly oxides and carbonyls, with only two halides), ωB97M-V is off by a mean of 0.20 eV (9.8%), which passes the limit of 12% that was set beforehand, as do its trends."], "members": [{"member": "RhH", "note": "In the reference determinant of CCSD(T), RhH⁻ is a mixture of spins (⟨S²⟩ is 1.13, against 0.75 for a pure doublet), which makes CCSD(T) and B2GP-PLYP-D3(BJ) less sure.", "ωB97M-V": 0.78, "PBE0-D3(BJ)": 0.8, "r²SCAN-D4": 0.91, "B2GP-PLYP-D3(BJ)": 0.62, "CCSD(T)": 0.95}, {"member": "RhH(CO)", "ωB97M-V": 1.27, "PBE0-D3(BJ)": 1.23, "r²SCAN-D4": 1.25, "B2GP-PLYP-D3(BJ)": 1.34, "CCSD(T)": 1.29}, {"member": "RhH(CO)2", "ωB97M-V": 1.08, "PBE0-D3(BJ)": 1.26, "r²SCAN-D4": 1.46, "B2GP-PLYP-D3(BJ)": 1.39, "CCSD(T)": 1.27}, {"member": "RhH(CO)3", "ωB97M-V": 1.0, "PBE0-D3(BJ)": 1.25, "r²SCAN-D4": 1.54, "B2GP-PLYP-D3(BJ)": 1.38, "CCSD(T)": 1.15}, {"member": "RhH(CO)4", "ωB97M-V": 0.46, "PBE0-D3(BJ)": 0.73, "r²SCAN-D4": 0.94, "B2GP-PLYP-D3(BJ)": 0.59}], "agreement": {"margin": 0.05, "all methods": {"on_each_member's_sign": {"agree": 5, "disagree": 0}, "on_each_pair's_order": {"agree": 6, "disagree": 3, "too_close_to_tell": 1}}, "PBE0-D3(BJ) against ωB97M-V": {"on_each_member's_sign": {"agree": 5, "disagree": 0}, "on_each_pair's_order": {"agree": 7, "disagree": 0, "too_close_to_tell": 3}, "mean_difference": 0.136, "mean_absolute_difference_as_percent_of_the_mean_size": 16.6, "mean_absolute_difference_in_changes_between_members_as_percent_of_their_mean_size": 44.3}, "r²SCAN-D4 against ωB97M-V": {"on_each_member's_sign": {"agree": 5, "disagree": 0}, "on_each_pair's_order": {"agree": 6, "disagree": 3, "too_close_to_tell": 1}, "mean_difference": 0.302, "mean_absolute_difference_as_percent_of_the_mean_size": 33.8, "mean_absolute_difference_in_changes_between_members_as_percent_of_their_mean_size": 76.6}, "B2GP-PLYP-D3(BJ) against ωB97M-V": {"on_each_member's_sign": {"agree": 5, "disagree": 0}, "on_each_pair's_order": {"agree": 6, "disagree": 0, "too_close_to_tell": 4}, "mean_difference": 0.146, "mean_absolute_difference_as_percent_of_the_mean_size": 22.9, "mean_absolute_difference_in_changes_between_members_as_percent_of_their_mean_size": 68.7}, "CCSD(T) against ωB97M-V": {"on_each_member's_sign": {"agree": 4, "disagree": 0}, "on_each_pair's_order": {"agree": 5, "disagree": 0, "too_close_to_tell": 1}, "mean_difference": 0.132, "mean_absolute_difference_as_percent_of_the_mean_size": 12.8, "mean_absolute_difference_in_changes_between_members_as_percent_of_their_mean_size": 34.2}}}, {"quantity": "the peak of the total cross section for ionisation by electrons, in Å²", "methods_and_checks": ["The binary-encounter-Bethe (BEB) model, on PySCF's Hartree–Fock orbitals with its threshold moved to DFT's ionisation energy, or on G₀W₀'s levels from ωB97X-D3(BJ). Both have core potentials beyond Ne. On 1 measured peak cross section of a transition metal's compound, BEB on Hartree–Fock's levels is off by 0.30 Å² (2.0%), but that is too few to judge."], "members": [{"member": "RhH", "BEB on Hartree–Fock's levels": 6.45, "BEB on G₀W₀'s levels": 7.79}, {"member": "RhH(CO)", "BEB on Hartree–Fock's levels": 9.18, "BEB on G₀W₀'s levels": 10.8}, {"member": "RhH(CO)2", "BEB on Hartree–Fock's levels": 11.3, "BEB on G₀W₀'s levels": 13.4}, {"member": "RhH(CO)3", "BEB on Hartree–Fock's levels": 13.2, "BEB on G₀W₀'s levels": 15.6}, {"member": "RhH(CO)4", "BEB on Hartree–Fock's levels": 15.4, "BEB on G₀W₀'s levels": 18.0}], "agreement": {"BEB on G₀W₀'s levels against BEB on Hartree–Fock's levels": {"on_each_member's_sign": {"agree": 5, "disagree": 0}, "on_each_pair's_order": {"agree": 10, "disagree": 0}, "mean_difference": 2.01, "mean_absolute_difference_as_percent_of_the_mean_size": 18.1, "mean_absolute_difference_in_changes_between_members_as_percent_of_their_mean_size": 15.1}}}, {"quantity": "the mean static electronic polarisability, in Å³", "methods_and_checks": ["ωB97M-V without its VV10 term, in PySCF, with all electrons in x2c-TZVPPall and diffuse functions. The polarisability is the electronic part alone, from the dipole in small static fields. The check that follows covers only the members that are marked as within it. On 16 measured polarisabilities (of hydrides, halides, three metallocenes and OsO4), ωB97M-V is off by a mean of 0.31 Å³ (3.6%), which passes the limit of 6% that was set beforehand, as do its trends."], "members": [{"member": "RhH", "ωB97M-V": 5.98}, {"member": "RhH(CO)", "ωB97M-V": 7.46}, {"member": "RhH(CO)2", "ωB97M-V": 10.4}, {"member": "RhH(CO)3", "ωB97M-V": 12.2}, {"member": "RhH(CO)4", "ωB97M-V": 14.2}]}]}